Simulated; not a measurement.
{"property": "binding of a point defect to a dislocation", "host": "SiC", "host_structure": "zinc-blende", "dislocation": "90° Shockley partial", "burgers_vector": "1/6⟨112⟩, 1.78 Å long", "line": "⟨110⟩", "glide_plane": "{111}", "core": "Si core", "form": "glide set, with the double-period reconstruction", "defect": "In in place of Si", "series": ["Substitutes for Si, and its vacancy, at the 90° Shockley partial (Si core; double period) in 3C-SiC, by defect", "In in place of Si at the dislocations of 3C-SiC, by dislocation"], "definition": "The defect's energy in the perfect crystal less that at its best place found at the core, each over the same cell without it, so that a positive value means attraction. The defect is defined by the atoms added and removed, and may take any shape. The main value has the Fermi level at the middle of each method's own gap, and on each side the charge that HSE06 makes stable there, among those found. The cores' own bands keep their filling.", "cell": "A periodic cell of 576 atoms, 12.3 Å long along the line, has two straight dislocations of opposite sign, joined by a ribbon of intrinsic stacking fault. Each lies 15 Å from the nearest other, and the cell was strained to cancel its mean stress, except along the line. The two cores are chemically unlike. One dislocation takes the defect.", "method": "Plane-wave PAW DFT in our DFT code, at 0 K, with no vibrations or spin–orbit coupling. Every run has a cutoff of 330 eV (the middle of its fade, and below the program's default for many elements) and Gaussian smearing of 0.01 eV. r²SCAN relaxed the structures, at its own lattice. The values in HSE06 and a dielectric-dependent r²SCAN hybrid (15.3% exact exchange, which is 1/ε∞ in r²SCAN) are single points on those. Each supercell's energy follows our DFT code's search for lower electronic states, magnetic ones included. The reference is a perfect supercell of 576 atoms with the same length along the line. Forces are under 0.02 eV/Å, at the k-point (¼, ¼, ¼). Charged cells have Kumagai and Oba's correction, with r²SCAN's static permittivity (a mean of 9.8), and the two cells are aligned by the potential at the atoms farthest from the cores. A charge counts only where our own test finds its carriers bound to the defect, and not spread through the cell or along a core. A carrier that only a hybrid's own relaxation would trap is missed.", "search": "At the core the learned potential PET-MAD made 64 relaxations, from unlike sites and from random leaps. At each charge of the main search another learned potential relaxed 44 starts. DFT relaxed 23 structures: the lowest of those and some sites picked for their strain or bonding, and at other charges its own lowest and some with a bond opened. The perfect crystal was searched likewise, with 6 in DFT.", "known_errors": "This kind of calculation missed its small check against measurements. In Si, r²SCAN binds neutral O 44% and neutral B 90% more strongly than measured, and neutral Au 53% more weakly, though measurements average over sites. A weaker check of sites, mostly against images of nitride alloys, passed with 9 of 10: in eight cases in GaN, AlN and diamond (four from one experiment) r²SCAN puts the solute on the observed side of the core, as its size alone would, and in GaN it picks the dislocation that gathers more Al, but not the one that gathers more Mg. Binding energies in other hosts, and the charge levels, are unchecked. In 15 repeats, a cell with 1.8 times the atoms changed r²SCAN's binding by 0.025 eV (3%) on average, and by up to 0.08 eV (20%) for a charged dopant in GaAs. In 5, a longer line changed it by 0.016 eV (1%) on average. In 29 random cases, two searches from different seeds, one twice as wide and neither with exchanges of atoms, gave main values within 0.05 eV in 25. For a vacancy and an interstitial in SiC they differed by 0.6 and 0.7 eV (19 and 66%). In 6 cases the energy at some charge differed by over 0.1 eV, so the other charges and the levels are less sure. On 67 bindings in 14 semiconductors, r²SCAN in VASP differed by 0.024 eV (2%) on average, and at most by 0.18 eV (43%), for Cu in InP. That leaves out five in which VASP ended in another spin state, and those in which it gave no value. In 58 tests of r²SCAN, PBEsol and RPBE on small cells, these settings gave forces within 0.5% of those at 600 eV with the default cores.", "charge": {"at_the_core": 1, "in_the_perfect_crystal": -1}, "binding_energy_eV": {"r²SCAN": 1.09, "HSE06": 1.31, "dielectric-dependent r²SCAN hybrid": 1.18}, "agreement": "All find attraction. They span 0.22 eV, or 18% of their mean size.", "by_charge": {"+3": {"r²SCAN at the core": "3 C at 2.08–2.11 Å, 0.0 μB, but not stable while the clean core is neutral, so the core itself may hold these carriers", "r²SCAN in the perfect crystal": "leaves holes in a band"}, "+2": {"r²SCAN at the core": "3 C at 2.09–2.10 Å, 1.0 μB, but not stable while the clean core is neutral, so the core itself may hold these carriers", "r²SCAN in the perfect crystal": "not calculated"}, "+1": {"r²SCAN at the core": "3 C at 2.09 Å, 0.0 μB", "r²SCAN in the perfect crystal": "4 C at 2.11–2.15 Å, 2.0 μB", "binding_eV": {"r²SCAN": 2.53, "HSE06": 3.04}}, "0": {"r²SCAN at the core": "4 C at 2.16–2.18 Å, 1.0 μB", "r²SCAN in the perfect crystal": "4 C at 2.11–2.18 Å, 1.0 μB", "binding_eV": {"r²SCAN": 1.6}}, "−1": {"r²SCAN at the core": "4 C at 2.16–2.18 Å, 0.0 μB", "r²SCAN in the perfect crystal": "4 C at 2.12–2.13 Å, 0.0 μB", "binding_eV": {"r²SCAN": 1.21, "HSE06": 1.21}}}, "charge_levels": {"about": "Transitions between the charges that count, in eV above the perfect crystal's valence edge, so with no shallow, hydrogen-like ones. HSE06 has only the charges that r²SCAN makes stable in or near its gap, at the core or in the crystal. The core's are given only within the window in which the clean core stays neutral, as judged by the clean array's bands and by opening a bond to trap two carriers.", "r²SCAN": {"crystal's_gap": 1.72, "in_the_perfect_crystal": {"0/−1": 0.29}, "window": [0.52, 1.72], "at_the_core": {"+1/−1": 0.8}, "binding_eV_with_the_Fermi_level_at_the_window's_ends": [1.78, 1.21]}, "HSE06": {"crystal's_gap": 2.23, "in_the_perfect_crystal": {"+1/0": 0.03, "0/−1": 0.47}, "window": [0.64, 2.23], "at_the_core": {"+1/−1": 1.16}, "binding_eV_with_the_Fermi_level_at_the_window's_ends": [2.26, 1.21]}}, "by_place": {"about": "r²SCAN's binding at each unlike place that it relaxed, with the charge −1 there and in the perfect crystal.", "columns": ["x from the core's middle (Å)", "y", "the clean site's volume (% over the crystal's)", "nearest atoms", "binding (eV)"], "rows": [[-0.4, -1.9, 9.2, "4 C at 2.16–2.18 Å", 1.21], [-0.3, -1.8, 7.7, "4 C at 2.14–2.20 Å", 0.92], [0.0, 0.7, 11.7, "3 C + 1 Si at 2.12–2.49 Å", 0.33], [-0.6, 0.7, 10.9, "3 C + 1 Si at 2.10–2.49 Å", 0.15], [6.8, -7.0, 0.2, "4 C at 2.12–2.13 Å", 0.01, "between the dislocations"], [-2.4, 0.7, 13.0, "4 C at 2.14–2.55 Å", -0.29], [1.8, 0.7, 13.9, "4 C at 2.14–2.58 Å", -0.64], [-1.2, 3.2, -5.2, "4 C at 2.09–2.11 Å", -0.81]]}, "structures_in_r²SCAN": {"about": "Of the main states. Atoms are given in Å from the guest, with z along the line, and at the core y normal to {111}. The crystal's nearest neighbours are 1.89 Å apart. A Löwdin charge depends on its basis, and suits only a comparison of the two places.", "clean_core": {"period_ang": 6.16, "in_6.16_ang_of_line": {"rings_of_3_4_5_or_7_atoms": {"5": 4, "7": 8}, "atoms_without_their_four_usual_neighbours": {"Si bonded to 3 C and 1 Si": 4}}, "shortest_and_longest_bonds_ang": {"Si–C": [1.84, 2.04], "Si–Si": [2.34, 2.34]}, "least_and_greatest_bond_angle_deg": [94, 134]}, "at_the_core": {"ang_from_the_core's_middle": 0.8, "side": "the extra half-plane's (compressed)", "clean_site's_Voronoi_volume_percent_over_the_crystal's": 11.7, "clean_site's_neighbours": {"C": 3, "Si": 1}, "electron's_potential_energy_at_the_clean_site_over_the_far_atoms'_eV": 0.21, "nearest_atoms": "3 C at 2.09 Å", "ang_off_its_site": 0.4, "host_atoms_that_moved_over_0.3_bonds": 0, "Lowdin_charge_e": 0.69, "moment_added_to_the_cell_muB": 0.0, "charge_correction_eV": 0.09, "atoms": ["In 0.00 0.00 0.00", "C -0.65 -0.81 -1.81", "C -0.10 2.09 0.08", "C 0.67 -0.84 1.80", "Si -2.46 -0.06 -1.46", "Si 2.35 -0.09 1.74", "Si 2.58 0.07 -1.42", "Si -0.39 0.07 2.95", "Si 1.66 2.53 0.14", "Si -0.19 -2.62 -1.52", "Si -2.50 0.08 1.79", "Si -0.94 2.55 -1.48", "Si 0.10 -2.60 1.67", "C 3.08 -0.72 0.13", "Si -0.96 2.58 1.63", "C -3.14 -0.69 0.17", "C 0.87 -3.18 0.04"]}, "in_the_perfect_crystal": {"nearest_atoms": "4 C at 2.12–2.13 Å", "ang_off_its_site": 0.0, "host_atoms_that_moved_over_0.3_bonds": 0, "Lowdin_charge_e": 0.66, "moment_added_to_the_cell_muB": 0.0, "charge_correction_eV": 0.1, "atoms": ["In 0.00 0.00 0.00", "C 1.01 -0.71 1.73", "C 1.01 -0.71 -1.73", "C 0.00 2.13 0.00", "C -2.00 -0.71 0.00", "Si 0.02 -0.01 3.11", "Si 0.02 -0.01 -3.11", "Si -2.71 -0.01 1.54", "Si -0.89 2.56 1.54", "Si -2.71 -0.01 -1.54", "Si -0.89 2.56 -1.54", "Si -1.81 -2.53 0.00", "Si 1.78 2.56 0.00", "Si 2.69 -0.02 1.57", "Si 0.91 -2.53 1.57", "Si 2.69 -0.02 -1.57", "Si 0.91 -2.53 -1.57"]}}, "run_times": ["r²SCAN relaxation of the host alone in the dipole's cell, with a search for lower electronic states, in our DFT code (576 atoms): 19 s on one H100.", "a search of a defect's sites and shapes, with the learned potential PET-MAD, 2 runs (576 atoms): 206 to 251 s each on 16 vCPUs (AMD EPYC, Intel Xeon).", "r²SCAN relaxation of the defect in the dipole's cell, with a search for lower electronic states, in our DFT code, 23 runs (576 atoms): 18 to 65 s each on one H100.", "relaxations with a learned potential, and not DFT, 9 runs (576 atoms): 3 to 15 s each on one shared H100.", "r²SCAN relaxation of the host after the guest has left, in the dipole's cell, with a search for lower electronic states, in our DFT code (576 atoms): 22 s on one H100.", "HSE06 single point of the defect in the dipole's cell, with a search for lower electronic states, in our DFT code, 4 runs (576 atoms): 30 to 33 s each on one H100.", "HSE06 single point of the host alone in the dipole's cell, with a search for lower electronic states, in our DFT code (576 atoms): 29 s on one H100.", "r²SCAN relaxation of carriers that the clean core traps, in the dipole's cell, with a search for lower electronic states, in our DFT code, 2 runs (576 atoms): 20 to 21 s each on one H100.", "HSE06 single point of carriers that the clean core traps, in the dipole's cell, with a search for lower electronic states, in our DFT code (576 atoms): 29 s on one H100.", "dielectric-dependent r²SCAN hybrid single point of the defect in the dipole's cell, with a search for lower electronic states, in our DFT code (576 atoms): 39 s on one H100.", "dielectric-dependent r²SCAN hybrid single point of the host alone in the dipole's cell, with a search for lower electronic states, in our DFT code (576 atoms): 43 s on one H100.", "r²SCAN relaxation of the host alone in the perfect supercell, with a search for lower electronic states, in our DFT code (576 atoms): 245 s on 16 vCPUs (AMD EPYC).", "r²SCAN relaxation of the defect in the perfect supercell, with a search for lower electronic states, in our DFT code, 6 runs (576 atoms): 18 to 119 s each on one H100.", "HSE06 single point of the defect in the perfect supercell, with a search for lower electronic states, in our DFT code, 3 runs (576 atoms): 31 to 40 s each on one H100.", "HSE06 single point of the host alone in the perfect supercell, with a search for lower electronic states, in our DFT code (576 atoms): 29 s on one H200.", "dielectric-dependent r²SCAN hybrid single point of the defect in the perfect supercell, with a search for lower electronic states, in our DFT code (576 atoms): 39 s on one H100.", "dielectric-dependent r²SCAN hybrid single point of the host alone in the perfect supercell, with a search for lower electronic states, in our DFT code (576 atoms): 36 s on one H200."]}